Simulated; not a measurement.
{"formula": "HfIr3Al2", "space_group": "P4/mmm", "property": "orbital make-up of the electronic states", "method": {"name": "r²SCAN, with Löwdin's projections of the states", "program": "our DFT code", "known_error": "In our tests on 61 crystals, our DFT code and VASP agreed within 0.05 eV on a centre and 1 point on a share nine times in ten, but another choice of orbitals often changes a share by 10 to 60% of itself, and typically moves a centre by 0.1 eV, or by 0.3 for an early metal's d and 0.7 for a metal's p."}, "notes": ["Our DFT code projects the states on free atoms' orbitals, made orthogonal by Löwdin's method, and our own script averages over energy, so counts and shares are approximate.", "A shell's centre is the mean energy of the middle 80% of its filled states, over all its element's atoms, and its marks are the means around their 10% and 90% points. Its count includes its share of the bonds, so a formally empty shell has one too.", "Energies are from the Fermi level, and states are counted down to −12 eV, or −17 for Hf 5d and Al 3p. A shell may have gaps between its marks, so its centre is a mean and needn't be a level. Weight in a distant band can pull a mark far out, and the centre too.", "Densities of states are of both spins, and are converged to about 5%, except beside narrow peaks and in dips. Those at the Fermi level are averaged over about 0.1 eV, so beside a steep edge they take in its tail.", "The rest of the states lies in shells that aren't named, such as most elements' outer s, or in no orbital, as between the atoms. Most metals' empty p shells aren't projected on, so their neighbours' counts and shares take in part of that weight.", "These states are calculated without spin–orbit coupling, which would split Hf 5d and Ir 5d."], "structure": {"cell": {"a": 2.972, "c": 9.962}, "sites": [["Hf", "1a", 0, 0, 0], ["Ir", "1d", 0.5, 0.5, 0.5], ["Ir", "2h", 0.5, 0.5, 0.1929], ["Al", "2g", 0, 0, 0.3447]], "relaxed_in": "r²SCAN", "starting_structure": "a calculated one from the Alexandria database"}, "values": {"filled_shells": {"Hf 5d": {"electrons_per_atom": 3.0, "centre_eV": -3.14, "lower_mark_eV": -5.6, "upper_mark_eV": -0.7}, "Ir 5d": {"electrons_per_atom": 8.1, "centre_eV": -3.32, "lower_mark_eV": -5.7, "upper_mark_eV": -1.4}, "Al 3p": {"electrons_per_atom": 2.2, "centre_eV": -4.84, "lower_mark_eV": -8.5, "upper_mark_eV": -1.4}}, "states_at_the_fermi_level_per_eV_per_atom": 0.23, "mean_states_per_eV_per_atom_in_ranges_from_the_fermi_level": {"−1.5 to 0 eV": 0.47, "−0.3 to 0 eV": 0.25, "0 to 0.3 eV": 0.23, "0 to 1.5 eV": 0.34}, "shares_at_the_fermi_level_percent": {"Ir 5d": 44, "Hf 5d": 30, "Al 3p": 13, "the rest": 12}, "states_at_the_fermi_level_per_eV_per_atom_of_its_element": {"Hf 5d": 0.42, "Ir 5d": 0.2, "Al 3p": 0.092}}, "ground_state": {"method": "r²SCAN", "program": "our DFT code", "energy_above_hull_meV_per_atom": 12, "magnetic_order": "none"}, "notes_on_the_results": {"notes": ["Within 1.5 eV of the Fermi level the density of states, per eV and atom and averaged over about 0.1 eV, is highest (0.82) at the lower end of that range. Within 1.5 eV of the Fermi level it is lowest (0.23) at +0.10 eV."]}, "run_times": {"this_property": ["Our DFT code, r²SCAN single point with density of states (6 atoms, 576 k-points, 3,388-point k-mesh for the density of states): 31 s on 4 vCPUs (AMD EPYC)."]}}